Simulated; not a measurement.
{"formula": "Rh3Ga2Al", "space_group": "P4/mmm", "property": "orbital make-up of the electronic states", "method": {"name": "r²SCAN, with Löwdin's projections of the states", "program": "our DFT code", "known_error": "In our tests on 61 crystals, our DFT code and VASP agreed within 0.05 eV on a centre and 1 point on a share nine times in ten, but another choice of orbitals often changes a share by 10 to 60% of itself, and typically moves a centre by 0.1 eV, or by 0.3 for an early metal's d and 0.7 for a metal's p."}, "notes": ["Our DFT code projects the states on free atoms' orbitals, made orthogonal by Löwdin's method, and our own script averages over energy, so counts and shares are approximate.", "A shell's centre is the mean energy of the middle 80% of its filled states, over all its element's atoms, and its marks are the means around their 10% and 90% points. Its count includes its share of the bonds, so a formally empty shell has one too.", "Energies are from the Fermi level, and states are counted down to −12 eV, or −17 for Ga 4s, Ga 4p and Al 3p. A shell may have gaps between its marks, so its centre is a mean and needn't be a level. Weight in a distant band can pull a mark far out, and the centre too.", "Densities of states are of both spins, and are converged to about 5%, except beside narrow peaks and in dips. Those at the Fermi level are averaged over about 0.1 eV, so beside a steep edge they take in its tail.", "The rest of the states lies in shells that aren't named, such as most elements' outer s, or in no orbital, as between the atoms. Most metals' empty p shells aren't projected on, so their neighbours' counts and shares take in part of that weight."], "values": {"filled_shells": {"Rh 4d": {"electrons_per_atom": 8.4, "centre_eV": -3.45, "lower_mark_eV": -5.9, "upper_mark_eV": -1.8}, "Ga 4s": {"electrons_per_atom": 1.0, "centre_eV": -8.48, "lower_mark_eV": -10.6, "upper_mark_eV": -5.4}, "Ga 4p": {"electrons_per_atom": 2.1, "centre_eV": -5.06, "lower_mark_eV": -9.0, "upper_mark_eV": -1.9}, "Al 3p": {"electrons_per_atom": 2.0, "centre_eV": -4.94, "lower_mark_eV": -8.5, "upper_mark_eV": -1.9}}, "states_at_the_fermi_level_per_eV_per_atom": 0.28, "mean_states_per_eV_per_atom_in_ranges_from_the_fermi_level": {"−1.5 to 0 eV": 0.21, "−0.3 to 0 eV": 0.2, "0 to 0.3 eV": 0.6, "0 to 1.5 eV": 0.46}, "shares_at_the_fermi_level_percent": {"Rh 4d": 64, "Ga 4p": 18, "Al 3p": 8, "Ga 4s": 5, "the rest": 6}, "states_at_the_fermi_level_per_eV_per_atom_of_its_element": {"Rh 4d": 0.36, "Ga 4s": 0.041, "Ga 4p": 0.15, "Al 3p": 0.13}}, "structure": {"cell": {"a": 2.993, "c": 8.98}, "sites": [["Rh", "1a", 0, 0, 0], ["Rh", "2g", 0, 0, 0.3345], ["Ga", "2h", 0.5, 0.5, 0.1678], ["Al", "1d", 0.5, 0.5, 0.5]], "relaxed_in": "r²SCAN", "starting_structure": "a calculated one from the Alexandria database"}, "ground_state": {"method": "r²SCAN", "program": "our DFT code", "energy_above_hull_meV_per_atom": 1, "magnetic_order": "none"}, "notes_on_the_results": {"notes": ["Within 1.5 eV of the Fermi level the density of states, per eV and atom and averaged over about 0.1 eV, is highest (0.82) at +0.25 eV. It stays above half of that from +0.08 to +0.78 eV. Within 1.5 eV of the Fermi level it is lowest (0.16) at −0.55 eV."]}, "run_times": {"this_property": ["Our DFT code, r²SCAN single point with density of states (6 atoms, 576 k-points, 3,872-point k-mesh for the density of states): 32 s on 4 vCPUs (AMD EPYC)."]}}